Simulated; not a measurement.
{"formula": "Ta4Sn", "space_group": "C2/m", "property": "optical response and colour of a metal", "method": {"name": "r²SCAN", "program": "dft", "known_error": "In our tests on 21 metals, its reflectance near 633 nm missed the measured one by 4 percentage points in the median, but by 19 to 28 in copper, TiN and AuAl₂, and in an earlier test by 38 in VN."}, "notes": ["The spectrum is that of independent particles, without local fields or spin–orbit coupling. The free electrons' damping isn't calculated, but taken as 0.1 eV. The transitions between bands are smeared by 0.1 eV, and their lifetimes, which would smooth peaks and dips, are left out.", "A reflectance is a flat surface's at normal incidence, and the colour is that of its mirror reflection in daylight. They and ε are means over polarisations. The film is free-standing and has that mean ε, and the sunlight is AM1.5G. The sphere is far smaller than the wavelength, and a value for a range is a mean over photon energy.", "The lowest plasmon is taken as the first energy at which ε₁ rises through zero with an ε₂ under 2, or under 5 if that zero is sharp. The strongest peak of energy loss can lie far higher. Over 8 eV ε₁ often grazes zero, so the plasmon can be many eV wide, and another zero could have counted. Its energy hasn't been tested against measurement.", "The remaining notes are on the crystal's structure and ground state.", "r²SCAN puts grey tin, the reference for Sn, about 0.1 eV per atom too far below white tin, the metal (against the real difference in Mehl et al., arXiv:2010.07168). So a metal's formation energy can be about 0.1 eV too high for each Sn atom, as our fit to measured intermetallics also finds, with a wide scatter. That changes its energy above the hull only where elemental Sn is a competing phase."], "values": {"unscreened_plasma_energy_of_free_electrons_eV": 2.9, "least_unscreened_plasma_energy_over_polarisations_eV": 2.6, "polarisation_of_plasmon_and_onset": "in the direction in which the crystal conducts best", "lowest_plasmon_eV": 19.66, "interband_onset_eV": null, "reflectance_percent": {"450 nm": 51, "550 nm": 54, "633 nm": 56, "650 nm": 55}, "permittivity_at_633_nm": {"ε1": 4.7, "ε2": 27}, "interband_ε2": {"0.5 eV": 69, "0.75 eV": 60, "1 eV": 42, "1.25 eV": 36, "1.5 eV": 31, "2 eV": 27, "3 eV": 18, "5 eV": 16}, "colour_CIELAB": {"L*": 79, "a*": 0, "b*": 3, "C*": 3}, "sunlight_absorbed_by_an_opaque_piece_percent": 42, "daylight_through_a_10_nm_film_percent": 18, "width_of_hyperbolic_range_eV": 0.0, "absorption_of_a_small_sphere_in_water_um2_per_um3": {"400 to 700 nm": 11, "700 to 1350 nm": 4.1}, "mean_interband_ε2_from_800_to_2500_nm": 46}, "structure": {"cell": {"a": 13.611, "b": 4.742, "c": 2.933, "beta": 98.52}, "sites": [["Ta", "4i", 0.2052, 0, 0.8054], ["Ta", "4i", 0.3962, 0, 0.598], ["Sn", "2a", 0, 0, 0]], "relaxed_in": "r²SCAN", "starting_structure": "a calculated one from the Alexandria database"}, "ground_state": {"method": "r²SCAN", "program": "dft", "energy_above_hull_meV_per_atom": 127, "magnetic_order": "none"}, "notes_on_the_results": {"notes": ["The free electrons' plasma energy is 2.90 eV (3.4 along b, 2.7 at 26° from c and 2.6 at 17° from a). The plasmon is given for light polarised in the direction in which the crystal conducts best. That polarisation's ε₁ first rises through zero at 0.61 eV, but with an ε₂ of 64 that is too damped to count as a plasmon. The lowest zero that is sharp, or has little loss, is the plasmon at 19.66 eV.", "For light polarised in the direction in which the crystal conducts best, the ε₂ of the transitions between bands is already over 1 at 0.3 eV, the lowest energy that is looked at, so no onset is given. A clear window, in which it stays under 1 just above the plasmon, is looked for only where the plasmon lies under 5 eV.", "At 633 nm, by axis, ε is 3.8 + 33i at 26° from c, 5.1 + 28i at 35° from a and 5.3 + 21i along b. Depending on the polarisation, the reflectance runs from 51 to 61%, a contrast of 10 points.", "The absorption of a small sphere of it in water has no strong, clear peak between 0.5 and 5 eV, but rises to 33 μm² per μm³ by 5 eV. The sphere's plasmon needs ε₁ near −3.5 and a small ε₂.", "From 0.78 eV to 1.58 eV, ε₁ is negative for one polarisation and positive for another, and that is the widest of several such stretches. But to count as hyperbolic it has to be larger in size than ε₂ in both, and no such range is 0.05 eV wide. Within that stretch it comes nearest at 1.24 eV, where ε is −4.1 + 35i along b and 12 + 38i at 48° from c."]}, "run_times": {"this_property": ["r²SCAN single point with independent-particle optics (5 atoms, 720 k-points, 360-point k-mesh for the optics, 82 bands, k·p interpolation between the k-points): 69 s on 4 vCPUs (AMD EPYC)."]}}